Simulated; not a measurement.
{"formula": "Cr2Al", "space_group": "P-3m1", "property": "optical response and colour of a metal", "method": {"name": "r²SCAN", "program": "dft", "known_error": "In our tests on 21 metals, its reflectance near 633 nm missed the measured one by 4 percentage points in the median, but by 19 to 28 in copper, TiN and AuAl₂, and in an earlier test by 38 in VN."}, "notes": ["The spectrum is that of independent particles, without local fields or spin–orbit coupling. The free electrons' damping isn't calculated, but taken as 0.1 eV. The transitions between bands are smeared by 0.1 eV, and their lifetimes, which would smooth peaks and dips, are left out.", "A reflectance is a flat surface's at normal incidence, and the colour is that of its mirror reflection in daylight. They and ε are means over polarisations. The film is free-standing and has that mean ε, and the sunlight is AM1.5G. The sphere is far smaller than the wavelength, and a value for a range is a mean over photon energy. The dip is the lowest clear local minimum from 390 to 750 nm, and its place is only rough.", "These are the figures of the magnetic order that is given, and can change much with that order. The plasma energy and colour can be far off if the moments are false.", "The remaining notes are on the crystal's structure and ground state.", "r²SCAN puts the magnetic metals Cr, Fe and Co too low in energy beside many of their compounds, so one that has been made can seem unstable, most of all where that element is among its competing phases.", "r²SCAN can give a metal moments that are too large, or that the real one lacks, and can choose the wrong order.", "r²SCAN's large moments on Cr made several metals' volumes over 5% too large in our tests."], "caution": "Some of these results are doubtful; see the notes after them.", "structure": {"cell": {"a": 4.226, "c": 2.61}, "sites": [["Cr", "2d", "1/3", "2/3", 0.3706], ["Al", "1a", 0, 0, 0]], "relaxed_in": "r²SCAN", "starting_structure": "a calculated one from the Alexandria database"}, "values": {"unscreened_plasma_energy_of_free_electrons_eV": null, "polarisation_of_plasmon_and_onset": "none, as they are those of the mean ε", "lowest_plasmon_eV": null, "interband_onset_eV": 0.37, "reflectance_percent": {"450 nm": 52, "550 nm": 52, "633 nm": 56, "650 nm": 56}, "permittivity_at_633_nm": {"ε1": 11, "ε2": 29}, "dip_in_reflectance": {"wavelength_nm": 420, "reflectance_percent": 48}, "interband_ε2": {"0.5 eV": 8.3, "0.75 eV": 26, "1 eV": 29, "1.25 eV": 24, "1.5 eV": 21, "2 eV": 28, "3 eV": 19, "5 eV": 9.0}, "colour_CIELAB": {"L*": 78, "a*": 1, "b*": 1, "C*": 1}, "sunlight_absorbed_by_an_opaque_piece_percent": 47, "daylight_through_a_10_nm_film_percent": 17, "width_of_hyperbolic_range_eV": 0.0, "absorption_of_a_small_sphere_in_water_um2_per_um3": {"400 to 700 nm": 9.7, "700 to 1350 nm": 2.8}, "mean_interband_ε2_from_800_to_2500_nm": 24}, "ground_state": {"method": "r²SCAN", "program": "dft", "energy_above_hull_meV_per_atom": 8, "magnetic_order": "antiferromagnetic"}, "notes_on_the_results": {"notes": ["In this method it is a semimetal, whose few free carriers depend on how the Fermi level is smeared. Their plasma energy comes out about 0.7 eV, which is too rough to count as a value, and the plasmon gets none either.", "Up to 8 eV, the mean ε₂ of the transitions between bands has local peaks of 30 at 1.0 eV and 31 at 1.9 eV. It first reaches 1 at 0.37 eV.", "At 633 nm, depending on the polarisation, it reflects 57% across c and 52% along c, a contrast of 6 points by the unrounded values.", "The absorption of a small sphere of it in water has no strong, clear peak between 0.5 and 5 eV, but rises to 59 μm² per μm³ by 5 eV. The sphere's plasmon needs ε₁ near −3.5 and a small ε₂.", "From 3.24 eV to 3.87 eV, ε₁ is negative for one polarisation and positive for another, and that is the widest of several such stretches. But to count as hyperbolic it has to be larger in size than ε₂ in both, and no such range is 0.05 eV wide. Within that stretch it comes nearest at 3.54 eV, where ε is 1.6 + 20i across c and −1.6 + 19i along c."]}, "run_times": {"this_property": ["r²SCAN single point with independent-particle optics (6 atoms, 1,152 k-points, 78 bands, k·p interpolation between the k-points, spin-polarised): 2.1 min on 4 vCPUs (Intel Xeon)."]}}